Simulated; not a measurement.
{"title": "Dissociative adsorption, on bare Ni(111): W(CO)₆ dissociates at its bond to CO", "sort": "dissociative adsorption", "process": "Steps of this sort occur in chemical vapour and atomic layer deposition. These molecules and this surface are one of many combinations that were calculated for comparison, and need not be a working process.", "equation": "W(CO)₆ → W(CO)₅* + CO*", "notation": "A star marks what is bound to the surface. CO is carbonyl.", "surface": "bare Ni(111)", "molecules": ["W(CO)₆, hexacarbonyltungsten"], "series": [{"series": "on several surfaces: W(CO)₆ dissociates at its bond to CO", "what_changes": "the surface", "here": "bare Ni(111)"}, {"series": "on bare Ni(111): WL₆ dissociates at its bond to L", "what_changes": "the ligand L", "here": "CO"}], "method": {"slab": "The slab was cut from the bulk crystal, with 4 atomic layers. The lowest 2 are held at the bulk's places. The cell has r²SCAN+rVV10's own lattice constants. For this record DFT relaxed all but the 32 held atoms of the slab's 64 (Ni₆₄), in a periodic cell of 9.80 by 9.80 Å at 120° (0.83 nm²) that is 25 Å high.", "dft": "Plane-wave PAW DFT in our DFT code, with a cutoff of 540 eV (around which the plane waves fade out), a 3×3 mesh of k-points shifted from Γ by 0.5 and 0.5 of a step, Gaussian smearing of 0.2 eV and a dipole correction. Each gas is one molecule in a box, at the same cutoff. Structures were converged on r²SCAN+rVV10's own forces, to 0.03 eV/Å unless a doubt says otherwise, by our optimiser, in which a learned potential only chooses the next point. Each energy is then a single point with a search for lower electronic states, magnetic ones included. That search keeps the metal's magnetic order. The values on a finer k-mesh are single points on the same structures.", "search": "Paths were searched with the potential PET-MAD (PET-MAD-S 1.6, learned from r²SCAN without spin), with D3(BJ) added. From 6 choices of reacting atoms it relaxed 216 poses with the bonds half made, tried to climb from 32 of them to saddles, and drove the bonds from 20 other starts, and found 12 paths, repeats included. The choices were of these sorts: over one Ni atom; with the molecule's W brought to a Ni atom bonded to nine Ni, and its C to a Ni atom bonded to nine Ni; with only the ligand brought to a Ni atom bonded to nine Ni. A second learned potential made 155 further searches for saddles and relaxed 200 poses of the adsorbed gas. A path, or another reaction altogether, may exist.", "zero_point_terms": "They are harmonic, from the vibrations of 15 atoms at and around the reacting bonds, with all the others held. Each is for r²SCAN+rVV10's own states, and needn't suit a method whose value is between others.", "warnings": "The optimiser's points go through the program's interface for dynamics, which can warn of a trajectory's energy whenever the search jumps to an unrelated structure. A real change of electronic state at a given structure shows against its single point, and is then listed as a doubt."}, "known_errors": ["This sort of step missed our check against measurements. Against 10 barriers from the gas to the dissociation of H₂, CH₄ and NH₃ on elemental metals, derived from experiments, r²SCAN+rVV10 was off by 0.34 eV on average (55% of their mean size), and too low in 9. Of 24 differences over 0.3 eV between those cases, r²SCAN+rVV10 had the right sign in 24, and was off by 0.26 eV (35%) on average. Most of the references are for a rigid face, where ours relaxes. That of H₂ on Ru is on the way in from the gas, where ours is a later saddle. No precursor was checked.", "In 97 random steps of this kind, searched with one potential, a second search with twice the tries found a path more than 0.1 eV lower, or one with no barrier, in 16, where barriers averaged 0.9 eV. Three slower ones hadn't ended, and neither search can find a mechanism that wasn't among its routes.", "On our structures, mostly of non-metals, VASP's single points repeated 133 of r²SCAN+rVV10's barriers to 0.008 eV on average (1% of their mean size), and 159 reaction energies to 0.012 eV (1%). A finer k-mesh moved such values by under 0.01 eV on average (under 1%), and by 0.17 eV at most.", "Energies are electronic ones, extrapolated to no smearing, with no zero-point, thermal or entropy terms and no spin–orbit coupling. They hold for this slab and coverage, and the slab's size wasn't varied for this case."], "reacting_bonds": {"where_the_product's_search_began": "with the molecule's W brought to a Ni atom bonded to nine Ni, and its C to a Ni atom bonded to nine Ni", "bonds_to_break": ["W65–C66"], "pairs_that_the_search_drew_together": ["W65–Ni51", "C66–Ni52"]}, "outcome": "No path for this step was found, so the barrier is unknown. One search ended thus: “The search hadn't ended after 398 DFT calculations.” The surface after the step is the product that the potential put first, relaxed by DFT. The lowest product found is another.", "values": [{"quantity": "barrier", "definition": "No path was found.", "eV": null}, {"quantity": "adsorption energy", "definition": "The energy of the adsorbed complex less that of the reactants apart. It's negative where the gas binds, before it reacts. Only places near the reacting sites were searched.", "eV": {"r²SCAN+rVV10": -2.77, "rev-vdW-DF2": -2.2, "RPBE": 0.24, "r²SCAN+rVV10 on a finer k-mesh": -2.79}, "zero_point_term_to_add_eV": {"r²SCAN+rVV10": -0.07}}, {"quantity": "reaction energy", "definition": "The energy of the surface after the step less that of the reactants apart. It's negative where the step releases energy.", "eV": {"r²SCAN+rVV10": -3.34, "rev-vdW-DF2": -2.89, "RPBE": -0.49, "r²SCAN+rVV10 on a finer k-mesh": -3.37}, "zero_point_term_to_add_eV": {"r²SCAN+rVV10": -0.07}}, {"quantity": "reaction energy to the lowest product found", "definition": "The same equation's energy, to the lowest product of a separate search over sites and conformers, which a learned potential proposed and DFT relaxed. No path to that product was calculated. This case's series take this value. Its route or site, before it relaxed: with the molecule's W brought to a Ni atom bonded to nine Ni, and its C to a Ni atom bonded to nine Ni. In it C68 is bonded to O69, Ni49, Ni64 and Ni52.", "eV": {"r²SCAN+rVV10": -3.45, "rev-vdW-DF2": -3.09, "RPBE": -0.71, "r²SCAN+rVV10 on a finer k-mesh": -3.48}}], "states": {"about": "All of these are r²SCAN+rVV10's, unless a key names another method. An atom's number is its place in the cell, and a bonded neighbour is any atom within about 1.3 times the sum of the covalent radii, which at a saddle can be a mere contact. Energies count from the surface before the step, with any arriving gas far away. Stiff vibrations are the harmonic ones above 1300 cm⁻¹, of the atoms around the reacting bonds alone. Atoms' moments are Hirshfeld's. Where a molecule has no bound empty level, its LUMO is a state of its box. A d band's centre is taken from 10 eV below the Fermi level to 5 eV above. The dipole is the whole cell's, and is positive where its positive end is on top.", "in_order": [{"state": "the surface before the step", "is": "a minimum", "bonded_neighbours_Å": {"Ni51": "9 Ni at 2.44 to 2.45", "Ni52": "9 Ni at 2.44 to 2.45"}, "bader_charges_e": {"Ni51": -0.03, "Ni52": -0.03}, "moments_muB": {"cell": 50.64, "Ni51": 0.81, "Ni52": 0.81}, "work_function_eV": 4.99, "d_band_centres_from_the_fermi_level_eV": {"Ni51": -1.93, "Ni52": -1.93}, "cell's_moment_by_method_muB": {"r²SCAN+rVV10": 50.6, "rev-vdW-DF2": 41.1, "RPBE": 41.9}, "dipole_e_Å": 0.0}, {"state": "the arriving gas", "is": "a molecule of WC₆O₆", "lengths_Å": {"W65–C66": 2.05}, "stiff_vibrations_per_cm": [2039, 2039, 2040, 2065, 2066, 2168], "bonded_neighbours_Å": {"W65": "C76 2.05, C68 2.05, C72 2.05, C70 2.05, C74 2.05, C66 2.05", "C66": "O67 1.14, W65 2.05"}, "bader_charges_e": {"W65": 1.63, "C66": 0.9}, "homo_lumo_gap_eV": {"r²SCAN+rVV10": 3.86}}, {"state": "the adsorbed complex", "is": "a minimum off the path, the lowest that was found with the gas whole, which may lie at another site", "energy_eV": -2.77, "lengths_Å": {"W65–C66": 2.33, "C70–Ni50": 1.8, "C68–Ni55": 1.84}, "stiff_vibrations_per_cm": [1492, 1636, 1669, 2038, 2043, 2101], "bonded_neighbours_Å": {"Ni50": "C70 1.80, 9 Ni at 2.46 to 2.50, W65 2.73", "Ni55": "C68 1.84, 9 Ni at 2.43 to 2.57, W65 2.62", "W65": "C76 2.01, C72 2.01, C74 2.03, C68 2.16, C70 2.25, C66 2.33, Ni55 2.62, Ni51 2.68, Ni50 2.73", "C66": "O67 1.23, Ni51 1.87, Ni56 1.99, Ni52 2.15, W65 2.33", "C68": "O69 1.21, Ni55 1.84, Ni59 2.33, W65 2.16", "C70": "O71 1.20, Ni50 1.80, W65 2.25"}, "bader_charges_e": {"Ni50": 0.01, "Ni55": -0.01, "W65": 1.54, "C66": 0.42, "C68": 0.57, "C70": 0.62, "sum over the atoms from the gas": -1.05}, "moments_muB": {"cell": 47.89, "Ni50": 0.23, "Ni55": 0.29, "W65": 0.02, "C66": -0.05, "C68": -0.03, "C70": -0.02}, "work_function_eV": 5.25, "dipole_e_Å": -0.12, "other_bonds_since_the_reactants": "Ni50–W65, Ni50–C70, Ni51–C66, Ni52–O67, Ni55–W65, Ni55–C68, Ni56–C66, Ni59–C68 and 1 more formed"}, {"state": "the surface after the step", "is": "a minimum", "energy_eV": -3.34, "lengths_Å": {"W65–C66": 4.32, "W65–Ni51": 2.6, "C66–Ni52": 1.95}, "stiff_vibrations_per_cm": [1649, 1655, 1802, 2028, 2043, 2090], "bonded_neighbours_Å": {"Ni51": "9 Ni at 2.40 to 2.50, W65 2.60", "Ni52": "C66 1.95, 9 Ni at 2.43 to 2.50", "W65": "C76 2.00, C72 2.05, C74 2.05, C68 2.11, C70 2.12, Ni55 2.59, Ni50 2.59, Ni51 2.60", "C66": "O67 1.18, Ni64 1.90, Ni52 1.95, Ni63 1.97"}, "bader_charges_e": {"Ni51": -0.13, "Ni52": 0.08, "W65": 1.5, "C66": 0.7, "sum over the atoms from the gas": -0.86}, "moments_muB": {"cell": 47.74, "Ni51": 0.68, "Ni52": 0.41, "W65": 0.05, "C66": -0.04}, "work_function_eV": 5.45, "cell's_moment_by_method_muB": {"r²SCAN+rVV10": 47.7, "rev-vdW-DF2": 38.9, "RPBE": 39.9}, "dipole_e_Å": -0.22, "other_bonds_since_the_reactants": "Ni50–W65, Ni50–C70, Ni55–W65, Ni55–C68, Ni59–O69, Ni61–O71, Ni63–C66 and Ni64–C66 formed"}]}, "structures": {"about": "Positions in Å of the reacting groups and the atoms that hold them, with the vacuum along +z. The slab is periodic in its plane, so two bonded atoms may be printed a cell apart. The minima and saddles are r²SCAN+rVV10's.", "the surface before the step": "Ni50 3.68 -0.71 11.98; Ni51 2.46 1.41 11.98; Ni52 1.23 3.53 11.98; Ni55 4.91 1.41 11.98; Ni59 7.36 1.41 11.98; Ni61 2.46 -2.83 11.98; Ni63 0.01 1.41 11.98; Ni64 -1.22 3.53 11.98", "the surface after the step": "Ni50 3.67 -0.75 12.02; Ni51 2.44 1.43 11.95; Ni52 1.23 3.53 12.02; Ni55 4.92 1.42 12.04; Ni59 7.36 1.40 12.07; Ni61 2.45 -2.86 12.06; Ni63 0.02 1.42 12.04; Ni64 3.69 -4.96 12.00; W65 3.61 0.73 14.16; C66 -0.04 2.89 13.35; O67 -0.03 2.91 14.53; C68 5.64 1.17 13.79; O69 6.78 1.36 14.11; C70 3.30 -1.33 13.78; O71 2.93 -2.42 14.13; C72 3.40 2.62 14.92; O73 3.24 3.64 15.41; C74 1.77 0.42 15.02; O75 0.79 0.21 15.57; C76 4.45 0.11 15.86; O77 4.99 -0.27 16.80"}, "run_times": ["search for the step's paths with the learned potential PET-MAD and D3(BJ) (77 atoms): 2,367 s on 16 vCPUs (Intel Xeon).", "first guesses at the step's saddles with the learned potential PET-MAD and D3(BJ) (77 atoms): 338 s on 16 vCPUs (AMD EPYC).", "searches for saddles and their ends with a learned potential, and not DFT, 3 runs (77 atoms): 15 to 659 s each on one shared H100.", "turning groups about their bonds, with no energies: 3 s on 4 vCPUs (AMD EPYC).", "relaxations with a learned potential, and not DFT, 2 runs (77 atoms): 32 to 65 s each on one shared H100.", "checks of the proposed structures with the learned potential PET-MAD and D3(BJ), 2 runs (77 atoms): 17 to 136 s each on 8 vCPUs (AMD EPYC).", "r²SCAN+rVV10 relaxation in our DFT code, with the learned potential PET-MAD choosing the steps, 9 runs (64 to 77 atoms): 769 to 2,890 s each on 16 vCPUs (AMD EPYC, AMD EPYC 9755, Intel Xeon).", "r²SCAN+rVV10 single point in our DFT code, with a search for lower electronic states, 9 runs (64 to 77 atoms): 458 to 1,090 s each on 16 vCPUs (AMD EPYC, AMD EPYC 9755, Intel Xeon 6975P-C).", "r²SCAN+rVV10 relaxation of a molecule in our DFT code, with the learned potential PET-MAD choosing the steps, 2 runs (13 atoms): 105 to 215 s each on 8 vCPUs (AMD EPYC).", "r²SCAN+rVV10 single point of a molecule in our DFT code, with a search for lower electronic states, 2 runs (13 atoms): 50 to 128 s each on 8 vCPUs (AMD EPYC, AMD EPYC 9755).", "r²SCAN+rVV10 search for saddles and their ends in our DFT code, with the learned potential PET-MAD choosing the steps (77 atoms): 54,522 s on 16 vCPUs (AMD EPYC).", "search for the lowest product with the learned potential PET-MAD and D3(BJ) (77 atoms): 154 s on 16 vCPUs (AMD EPYC).", "rev-vdW-DF2 single point in our DFT code, with a search for lower electronic states, 4 runs (64 to 77 atoms): 286 to 402 s each on 16 vCPUs (AMD EPYC 9755).", "RPBE single point in our DFT code, with a search for lower electronic states, 4 runs (64 to 77 atoms): 382 to 492 s each on 16 vCPUs (AMD EPYC 9755, Intel Xeon).", "r²SCAN+rVV10 single point in our DFT code, with a search for lower electronic states, 4 runs (64 to 77 atoms): 566 to 888 s each on 60 vCPUs (AMD EPYC, Intel Xeon).", "rev-vdW-DF2 single point of a molecule in our DFT code, with a search for lower electronic states (13 atoms): 41 s on 8 vCPUs (AMD EPYC).", "RPBE single point of a molecule in our DFT code, with a search for lower electronic states (13 atoms): 24 s on 8 vCPUs (AMD EPYC).", "r²SCAN+rVV10 force constants by finite differences in our DFT code, 3 runs (64 to 77 atoms): 1,692 to 13,197 s each on 16 vCPUs (AMD EPYC 9755, Intel Xeon).", "r²SCAN+rVV10 force constants by finite differences in our DFT code (13 atoms): 570 s on 8 vCPUs (AMD EPYC)."]}